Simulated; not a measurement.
{"formula": "HfTi2Mo", "space_group": "P4/mmm", "property": "plasma frequency and Fermi velocity", "method": {"name": "r²SCAN", "program": "The DFT code and BoltzTraP2 26.3.1", "known_error": "In our tests on 28 metals, its plasma frequencies missed the measured ones by 13% in the median and were mostly too high, most of all in the magnets Fe and FeSn, at 1.7 and 2.6 times the measured."}, "notes": ["BoltzTraP2 interpolated the bands from 660 irreducible k-points. The sums over the Fermi surface are at 300 K, without spin–orbit coupling. The plasma frequency is Drude's, unscreened. All electrons are taken to have one mean free path λ, which isn't calculated. Correlations that make electrons heavier are left out."], "structure": {"cell": {"a": 3.235, "c": 6.799}, "sites": [["Hf", "1a", 0, 0, 0], ["Ti", "2h", 0.5, 0.5, 0.2894], ["Mo", "1b", 0, 0, 0.5]], "relaxed_in": "r²SCAN", "starting_structure": "a calculated one from the Alexandria database"}, "values": {"plasma_frequency_eV": 4.87, "rms_fermi_velocity_1e5_m_per_s": 3.23, "resistivity_times_mean_free_path_1e-16_ohm_m2": 7.1, "lowest_plasma_frequency_eV": 3.9, "highest_plasma_frequency_eV": 5.29, "resistivity_times_mean_free_path_along_best_axis_1e-16_ohm_m2": 5.91, "resistivity_times_mean_free_path_along_worst_axis_1e-16_ohm_m2": 11.9}, "ground_state": {"method": "r²SCAN", "program": "dft", "energy_above_hull_meV_per_atom": 71, "magnetic_order": "none"}, "notes_on_the_results": {"notes": ["The plasma frequency is 5.29 eV in the ab plane and 3.90 along c, with a root mean square of 4.87. On their own k-mesh, these sums have 1.55 states per eV and atom at the Fermi level.", "The resistivity times λ is 5.91 × 10⁻¹⁶ Ω m² in the ab plane and 11.9 along c, with a harmonic mean of 7.10.", "The remaining notes are on the crystal's structure and ground state.", "Another structure of this formula, one from Alexandria in space group Immm, lies 51 meV per atom below the crystal."]}, "run_times": {"this_property": ["r²SCAN single point with band energies, 5 runs (4 atoms, 576 k-points): from 11 s (bands at 256 k-points) to 22 s (bands at 320 k-points) on 4 vCPUs (Intel Xeon), summing to 80 s.", "BoltzTraP2, band interpolation and Boltzmann transport, 3 runs (4 atoms, 6 bands): from 5 s (108 irreducible k-points) to 8 s (660 irreducible k-points) on 4 vCPUs (AMD EPYC), summing to 18 s.", "Together these used 6.5 vCPU-minutes."]}}